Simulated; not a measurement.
{"formula": "LaCu3Rh4O12", "space_group": "Im-3", "property": "spin–orbit splittings at the band edges", "method": {"name": "r²SCAN with spin–orbit coupling", "program": "dft", "known_error": "In our tests on 11 semiconductors with no atom heavier than tellurium, r²SCAN's split-off energies were typically 5% under the measured ones (in Carrier and Wei, arXiv:cond-mat/0403409), while its gaps are usually too narrow, and its spin splittings have had only one test against measurement (Sakano et al., arXiv:1205.3005)."}, "notes": ["The bands, and so the gap, were made self-consistent with spin–orbit coupling, with no atom moved.", "The remaining notes are on the crystal's structure and ground state.", "r²SCAN puts Cu's and Ag's filled d levels too high, so such a compound's gap is typically 0.8 to 1.5 eV too narrow, and can close."], "structure": {"cell": {"a": 7.447}, "sites": [["La", "2a", 0, 0, 0], ["Cu", "6b", 0, 0.5, 0.5], ["Rh", "8c", 0.25, 0.25, 0.25], ["O", "24g", 0, 0.1667, 0.3114]], "relaxed_in": "r²SCAN", "starting_structure": "a calculated one from the Alexandria database"}, "values": {"r²SCAN_gap_without_the_coupling_eV": 0.05, "r²SCAN_gap_with_the_coupling_eV": 0.0}, "ground_state": {"method": "r²SCAN", "program": "dft", "energy_above_hull_meV_per_atom": 0, "magnetic_order": "none"}, "notes_on_the_results": {"notes": ["With the coupling any gap is under 0.05 eV in this functional, so there are no band edges to tell of.", "HSE06 with the coupling keeps a gap, of 1.21 eV."]}, "run_times": {"this_property": ["r²SCAN+SOC single point with band energies (20 atoms, 5×5×5 k-mesh, with a search for the band edges over many further k-points): 15 s on 16 vCPUs (AMD EPYC)."]}}